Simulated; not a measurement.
{"formula": "Cs3F5", "space_group": "Fdd2", "property": "orbital make-up of the electronic states", "method": {"name": "r²SCAN, with Löwdin's projections of the states", "program": "our DFT code", "known_error": "In our tests on 61 crystals, our DFT code and VASP agreed within 0.05 eV on a centre and 1 point on a share nine times in ten, but another choice of orbitals often changes a share by 10 to 60% of itself, and typically moves a centre by 0.1 eV, or by 0.3 for an early metal's d and 0.7 for a metal's p."}, "notes": ["Our DFT code projects the states on free atoms' orbitals, made orthogonal by Löwdin's method, and our own script averages over energy, so counts and shares are approximate.", "A shell's centre is the mean energy of the middle 80% of its filled states, over all its element's atoms, and its marks are the means around their 10% and 90% points. Its count includes its share of the bonds, so a formally empty shell has one too.", "What a shell has below the lowest energy that is counted, as in the 2s bands of N, O and F, is left out, so its count can be short.", "Energies are from the valence-band top, and states are counted down to −12 eV, or −17 for Cs 5p. A shell may have gaps between its marks, so its centre is a mean and needn't be a level. Weight in a distant band can pull a mark far out, and the centre too.", "The shares of the highest filled and the lowest empty state are means over any states that are degenerate with them. Those within 0.3 eV can differ, since a flatter band nearby can outweigh that state.", "The rest of the states lies in shells that aren't named, such as most elements' outer s, or in no orbital, as between the atoms. Most metals' empty p shells aren't projected on, so their neighbours' counts and shares take in part of that weight.", "The empty d shell of Cs isn't projected on, so the other atoms' shares take in part of that weight.", "These states are calculated without spin–orbit coupling, which would split Cs 5p.", "The remaining notes are on the crystal's structure and ground state.", "Where the moments lie on non-metals, the gap in r²SCAN can be far narrower than a hybrid functional's.", "r²SCAN can choose the wrong magnetic order, or give one to a crystal that really has none."], "caution": "The crystal's structure or ground state is in some doubt; see the notes after the results.", "values": {"filled_shells": {"Cs 5p": {"electrons_per_atom": 5.9, "centre_eV": -5.6, "lower_mark_eV": -6.2, "upper_mark_eV": -4.5}, "F 2p": {"electrons_per_atom": 5.5, "centre_eV": -1.77, "lower_mark_eV": -3.8, "upper_mark_eV": -0.3}}, "shares_within_0.3_eV_of_the_valence_band_top_percent": {"F 2p": 95, "the rest": 5}, "shares_within_0.3_eV_of_the_conduction_band_bottom_percent": {"F 2p": 97, "the rest": 3}, "shares_of_the_highest_filled_state_percent": {"F 2p": 95, "the rest": 5}, "shares_of_the_lowest_empty_state_percent": {"F 2p": 96, "the rest": 4}}, "structure": {"cell": {"a": 5.464, "b": 17.643, "c": 15.182}, "sites": [["Cs", "8a", 0, 0, 0], ["Cs", "16b", 0.03, 0.1639, 0.5203], ["F", "8a", 0, 0, 0.4254], ["F", "16b", 0.0575, 0.1383, 0.1151], ["F", "16b", 0.0427, 0.1888, 0.9108]], "relaxed_in": "r²SCAN", "starting_structure": "a calculated one from the Alexandria database"}, "ground_state": {"method": "r²SCAN", "program": "our DFT code", "energy_above_hull_meV_per_atom": 48, "magnetic_order": "antiferromagnetic", "kind_of_order_is_decided_in_this_method": false}, "notes_on_the_results": {"notes": ["The highest energy at which Cs 5p holds most of the states is −4.93 eV, and the next band begins 0.30 eV above that.", "The remaining notes are on the crystal's structure and ground state.", "The magnetic order is undecided, since the lowest states are too close to rank with confidence.", "The gap depends on the order: in r²SCAN and on the same k-points, another state, with a net moment of 2.0 μB per formula unit, has a gap that is 0.17 eV narrower."]}, "run_times": {"this_property": ["Our DFT code, r²SCAN single point with density of states (32 atoms, 45 k-points, 250-point k-mesh for the density of states, spin-polarised): 3.8 min on 16 vCPUs (Intel Xeon)."]}}